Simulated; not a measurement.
{"formula": "Sc5Bi4Te", "space_group": "I4/m", "property": "orbital make-up of the electronic states", "method": {"name": "r²SCAN+rVV10, with Löwdin's projections of the states", "program": "our DFT code", "known_error": "In our tests on 61 crystals, our DFT code and VASP agreed within 0.05 eV on a centre and 1 point on a share nine times in ten, but another choice of orbitals often changes a share by 10 to 60% of itself, and typically moves a centre by 0.1 eV, or by 0.3 for an early metal's d and 0.7 for a metal's p."}, "notes": ["Our DFT code projects the states on free atoms' orbitals, made orthogonal by Löwdin's method, and our own script averages over energy, so counts and shares are approximate.", "A shell's centre is the mean energy of the middle 80% of its filled states, over all its element's atoms, and its marks are the means around their 10% and 90% points. Its count includes its share of the bonds, so a formally empty shell has one too.", "Energies are from the Fermi level, and states are counted down to −17 eV. A shell may have gaps between its marks, so its centre is a mean and needn't be a level. Weight in a distant band can pull a mark far out, and the centre too.", "Densities of states are of both spins, and are converged to about 5%, except beside narrow peaks and in dips. Those at the Fermi level are averaged over about 0.1 eV, so beside a steep edge they take in its tail.", "The rest of the states lies in shells that aren't named, such as most elements' outer s, or in no orbital, as between the atoms. Most metals' empty p shells aren't projected on, so their neighbours' counts and shares take in part of that weight.", "The d shell of Sc is wide enough to take in part of the neighbours' states, so its weight in the filled states and at the Fermi level can be too high.", "These states are calculated without spin–orbit coupling, which would split Bi 6p and Te 5p."], "values": {"filled_shells": {"Sc 3d": {"electrons_per_atom": 1.8, "centre_eV": -2.55, "lower_mark_eV": null, "upper_mark_eV": -0.8}, "Bi 6s": {"electrons_per_atom": 1.7, "centre_eV": -11.41, "lower_mark_eV": -11.9, "upper_mark_eV": -10.5}, "Bi 6p": {"electrons_per_atom": 4.0, "centre_eV": -2.88, "lower_mark_eV": -4.7, "upper_mark_eV": -1.6}, "Te 5s": {"electrons_per_atom": 1.7, "centre_eV": -12.65, "lower_mark_eV": -12.9, "upper_mark_eV": -11.4}, "Te 5p": {"electrons_per_atom": 4.7, "centre_eV": -4.34, "lower_mark_eV": -5.2, "upper_mark_eV": -2.6}}, "states_at_the_fermi_level_per_eV_per_atom": 0.29, "mean_states_per_eV_per_atom_in_ranges_from_the_fermi_level": {"−1.5 to 0 eV": 0.2, "−0.3 to 0 eV": 0.22, "0 to 0.3 eV": 0.4, "0 to 1.5 eV": 1.37}, "shares_at_the_fermi_level_percent": {"Sc 3d": 83, "Bi 6p": 10, "Te 5p": 1, "the rest": 6}, "states_at_the_fermi_level_per_eV_per_atom_of_its_element": {"Sc 3d": 0.48, "Bi 6s": 0.002, "Bi 6p": 0.069, "Te 5s": 0.001, "Te 5p": 0.04}}, "structure": {"cell": {"a": 9.421, "c": 5.958}, "sites": [["Sc", "2a", 0, 0, 0], ["Sc", "8h", 0.1986, 0.3992, 0], ["Bi", "8h", 0.1, 0.7006, 0], ["Te", "2b", 0, 0, 0.5]], "relaxed_in": "r²SCAN+rVV10", "starting_structure": "a calculated one from the Alexandria database"}, "ground_state": {"method": "r²SCAN+rVV10", "program": "our DFT code", "energy_above_hull_meV_per_atom": 8, "magnetic_order": "none"}, "notes_on_the_results": {"notes": ["Part of Sc 3d lies far down, among the s bands, which pull its lower mark down to −6.8 eV, so that isn't given as a value.", "Within 1.5 eV of the Fermi level the density of states, per eV and atom and averaged over about 0.1 eV, is highest (2.98) at the upper end of that range. Within 1.5 eV of the Fermi level it is lowest (0.10) at −0.75 eV."]}, "run_times": {"this_property": ["Our DFT code, r²SCAN+rVV10 single point with density of states (10 atoms, 7×7×7 k-mesh, 13×13×13 k-mesh for the density of states): 45 s on 16 vCPUs (AMD EPYC)."]}}